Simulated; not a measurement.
{"formula": "WFe6Al5", "space_group": "Cmmm", "property": "relaxed structure and formation energy", "method": {"name": "r²SCAN", "program": "dft", "known_error": "On magnetic metals in our tests, it missed measured formation enthalpies by 0.08 eV per atom and volumes by 2% on average. Its competing phases and elements may have used any of our builds. Put on one zero, their energies agreed within 0.13 meV per atom in nine of ten, but about one magnetic run in fifty ended in another state."}, "notes": ["A learned potential took the relaxation's first steps, and DFT finished it. No distortion of lower symmetry was looked for, except any that an order of spins or orbitals brings, so the crystal may be unstable against one.", "The values with spin–orbit coupling rest on a further run, with no atom moved and the spins started along c. All the others leave it out.", "The hull is built from a list of measured and predicted phases of these elements, in the same method. Most of those were relaxed by a learned potential and then loosely by DFT, which in a few left the potential's cell as it was.", "In our tests the cohesive energies of 22 transition metals missed by 0.4 eV per atom on average, and a compound carries its elements' errors in proportion.", "The states at the Fermi level are averaged over about 0.1 eV.", "A label such as Fe1 counts that element's sites, in the structure's order.", "The formation energy is relative to bcc W, ferromagnetic bcc Fe and fcc Al.", "Our list of phases has no other structure of this formula, so none was compared.", "r²SCAN puts the magnetic metals Cr, Fe and Co too low in energy beside many of their compounds, so one that has been made can seem unstable, most of all where that element is among its competing phases. In our tests, the formation energies of CoSb, Co₂P, Zr₂Co, HfCo₂, FeGe, FeSi and Cr₃Si lay about 0.1 to 0.2 eV per atom above measured ones, but those of Pt's alloys with Cr or Fe (CrPt₃, FePt, FePt₃ and Fe₃Pt) lay about as far below.", "r²SCAN can give a metal moments that are too large, or that the real one lacks, and can choose the wrong order."], "structure": {"cell": {"a": 4.152, "b": 12.301, "c": 5.725}, "sites": [["W", "2a", 0, 0, 0], ["Fe", "4l", 0, 0.5, 0.2477], ["Fe", "8n", 0, 0.1668, 0.2536], ["Al", "2d", 0, 0, 0.5], ["Al", "4i", 0, 0.3344, 0], ["Al", "4j", 0, 0.3372, 0.5]], "relaxed_in": "r²SCAN", "before_relaxation": {"source": "a calculated one from the Alexandria database", "space_group": "Cmmm", "cell": {"a": 4.086, "b": 12.219, "c": 5.772}, "sites": [["W", "2a", 0, 0, 0], ["Fe", "4l", 0, 0.5, 0.251], ["Fe", "8n", 0, 0.1668, 0.2511], ["Al", "2d", 0, 0, 0.5], ["Al", "4i", 0, 0.3324, 0], ["Al", "4j", 0, 0.3338, 0.5]]}}, "values": {"formation_energy_eV_per_atom": -0.145, "energy_above_hull_meV_per_atom": 75, "cohesive_energy_eV_per_atom": 4.64, "band_gap_eV": 0.0, "states_at_fermi_level_per_eV_per_atom": 0.52, "unenhanced_sommerfeld_coefficient_mJ_per_K2_per_mol_of_atoms": 1.23, "density_g_per_cm3": 7.43, "volume_Å3_per_atom": 12.18, "magnetic_order": "antiferromagnetic", "kind_of_order_is_decided_in_this_method": true, "net_moment_μB_per_formula_unit": 0.0, "formation_energy_with_spin_orbit_eV_per_atom": -0.143, "band_gap_with_spin_orbit_eV": 0.0, "states_at_fermi_level_with_spin_orbit_per_eV_per_atom": 0.52, "dimensions_of_bonding": 3, "is_polar": false, "nearest_neighbours_Å": {"Fe–Al": 2.47, "W–Fe": 2.51}, "neighbours": {"W": "8 Fe at 2.51 Å and 6 Al (2 at 2.86 and 4 at 2.91 Å)", "Fe1": "6 Al (2 at 2.47, 2 at 2.48 and 2 at 2.53 Å), 2 W at 2.51 Å and 6 Fe (1 at 2.84, 1 at 2.89 and 4 at 2.92 Å)", "Fe2": "7 Al at 2.49 to 2.53 Å, 1 W at 2.51 Å and 6 Fe (1 at 2.82, 1 at 2.90 and 4 at 2.92 Å)", "Al1": "8 Fe (4 at 2.49 and 4 at 2.53 Å), 2 W at 2.86 Å and 4 Al at 2.88 Å", "Al2": "8 Fe (2 at 2.48, 2 at 2.52 and 4 at 2.53 Å), 4 Al (2 at 2.86 and 2 at 2.94 Å) and 2 W at 2.91 Å", "Al3": "8 Fe (2 at 2.47, 4 at 2.51 and 2 at 2.53 Å) and 4 Al (2 at 2.86 and 2 at 2.88 Å)"}, "lowest_mixture_of_other_formulas": [{"formula": "Fe2Al", "space_group": "P-3m1", "share_of_atoms": 0.5, "formation_energy_eV_per_atom": -0.227, "structure_is_from": "Alexandria"}, {"formula": "Fe3Al4", "space_group": "C2/m", "share_of_atoms": 0.389, "formation_energy_eV_per_atom": -0.251, "structure_is_by_analogy": true}, {"formula": "W3Al", "space_group": "Pm-3n", "share_of_atoms": 0.111, "formation_energy_eV_per_atom": -0.082, "structure_is_by_analogy": true}], "energy_above_that_mixture_meV_per_atom": 75}, "notes_on_the_results": {"notes": ["The relaxed crystal is itself among the listed phases, one from Alexandria."]}, "run_times": {"relaxation_and_ground_state": ["The learned potential PET-OMat, first guess at the structure, which DFT may not use (12 atoms): 9 s on 4 vCPUs (AMD EPYC).", "r²SCAN single point, 2 runs (12 atoms): 9 s (320 k-points, light settings) and 13 s (72 k-points, spin-polarised) on 4 vCPUs (AMD EPYC).", "r²SCAN single point, 47 runs (spin-polarised): from 6 s (12 atoms, 270 k-points, light settings) to 57 s (24 atoms, 210 k-points, light settings) on 16 vCPUs (AMD EPYC), summing to 18 min.", "r²SCAN relaxation, 7 runs (spin-polarised): from 20 s (12 atoms, 270 k-points, 7 steps) to 3.2 min (24 atoms, 150 k-points, 14 steps) on 16 vCPUs (AMD EPYC), summing to 6.8 min.", "r²SCAN single point, 6 runs (spin-polarised, light settings): from 22 s (12 atoms, 270 k-points) to 3.1 min (12 atoms, 320 k-points) on 16 vCPUs (AMD EPYC), summing to 11 min.", "r²SCAN single point with band energies (12 atoms, 576 k-points, bands at 404 k-points, spin-polarised): 74 s on 16 vCPUs (AMD EPYC).", "r²SCAN single point with density of states (12 atoms, 144 k-points, 1,152-point k-mesh for the density of states, spin-polarised): 27 s on 16 vCPUs (AMD EPYC).", "r²SCAN+SOC single point with density of states (12 atoms, 144 k-points, 1,152-point k-mesh for the density of states): 1.7 min on 16 vCPUs (AMD EPYC).", "Together these used 11 vCPU-hours."]}}